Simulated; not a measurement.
{"step": "Al(CH3)3* → Al(CH3)2* + CH3*", "covered_by": "Cl*, 12 in the cell, or 8.8 a nm²", "face": "γ-TiAl(110)", "about": "Part of a network of reactions for the thermal atomic layer deposition of TiAl on itself. The slab was cut from the crystal at rev-vdW-DF2's lattice (a = 2.808, c = 4.064 Å), and is 8.4 Å thick, with its lowest 57% of atoms held and Al outermost. Its indices are those of the usual four-atom cell, whose a is √2 times that one. In rev-vdW-DF2 it had the lowest surface energy, by only 1 to 3%, of 8 endings of 5 low-index faces that aren't polar, each in its smallest cell, at chemical potentials midway between those of the film's equilibria with its two neighbouring solids. In rev-vdW-DF2's tests of this slab with Cl, CO and an adatom, a finer k-mesh than the energies' moved an energy of adsorption by up to 0.02 eV (1.3%), a wider cell (where the site was the same) by 0.02 eV (1.4%), and more held layers by 0.09 eV (6.0%), where the percentages are of those energies' mean size. The film is taken to be this form of the crystal, though it may grow in another, or be amorphous. The clean slab has no moment in rev-vdW-DF2, but r²SCAN+rVV10 has a magnetic state that is 5 meV an atom lower, which isn't used.", "method": "Plane-wave PAW DFT in our DFT code. rev-vdW-DF2 made the structures and vibrations, from starts that learned potentials proposed, and r²SCAN+rVV10, optB88-vdW and RPBE are single points on those structures. optB88-vdW is close kin to rev-vdW-DF2, so their agreement shows little. RPBE has no dispersion, so it binds large fragments too weakly, to the slab and to each other. A star marks what is adsorbed. Energies are electronic, with no zero-point energy unless they say so. PET-MAD ran with D3 dispersion. The slab is Al48Ti36, with its lowest 48 atoms held, in a cell of 1.37 nm² by 27.5 Å, with a dipole correction. Its k-mesh is 2×2 shifted for structures and 3×3 for energies, which are extrapolated from a Gaussian smearing of 0.2 eV. Each energy had a search for lower electronic states. rev-vdW-DF2's also tested for a magnet, and the other methods have spin only where it found one. In a bond or a structure the slab's atoms are marked (s) and the layer's (l), and z is from the slab's highest atom under the layer alone. Atoms count as bonded within 1.22 times the sum of their covalent radii plus 0.1 Å, and hollows of different stacking aren't told apart. Wavenumbers are with the slab held still, so by the reduced mass the stretch of a bond to one of its atoms is too low, by up to about half where that atom is much the lighter. The layer is held still too, so the stretch of a heavy atom's bond to one of its light atoms can be several times too low. The layer's copies are spectators, and whatever the equation names is added to them. Every structure has that same count, which stay whole on the slab but are arranged anew, and its energy is taken against the layer alone, as its own search arranged it, which needn't be the lowest way. What is added can squeeze the spectators into the rest of a small cell, which can cost more than on a wide face at this coverage. Only a metal atom that is added, bare or in a complex, may bond to spectators, and not if one of its ligands is their like. Any other bond to one counts as another species, and so as another step. Whether such a layer would form, or last at a process's temperature, isn't tested here. Each reactant and product is at its lowest found, in a cell of its own with the whole layer. But Al(CH3)3* was sought by landing the free molecule, so a lower form may lie behind a barrier. A path may pass through such a form, and the values still count from the given one.", "the_layer_alone_in_rev-vdW-DF2": {"copies_by_their_bonds": {"Cl to 2 Al": 4, "Cl to 1 Al": 4, "Cl to 1 Al and 2 Ti": 2, "Cl to 2 Al and 2 Ti": 2}, "it_rebuilds_the_face": "It moves atoms of the slab by up to about 1.4 Å."}, "search": "The learned potential PET-MAD began 18 scans and 40 guesses with the bonds half made, tried tops in 96 further arrangements of the spectators, and refined the lowest. DFT tried 1 of its lowest paths, and a lower one may exist. Moves between sites, of the spectators too, are taken to be faster than the step.", "known_errors": ["Against 15 barriers of small molecules on Ru, Rh, Ir and NiAl, derived from measurements (three are those of functionals that match molecular beams, one of them RPBE), the mean absolute error was 0.41 eV (46% of the mean size) in rev-vdW-DF2, 0.50 (55%) in r²SCAN+rVV10, 0.35 (39%) in optB88-vdW and 0.16 (18%) in RPBE. On average rev-vdW-DF2 put the 7 from the gas 0.56 eV (77%) too low, the 5 splittings on the surface 0.29 eV (31%) too low and the 3 recombinations 0.28 eV (22%) too high. In rev-vdW-DF2, 29 differences between them of over 0.2 eV (0.87 on average) were 58% off, and 86% had the right sign. So rev-vdW-DF2 missed our pass mark (0.2 eV and 25%, with differences under 50% off and 85% right in sign). RPBE met it. Trends between faces are barely tested. No measured case had a halogen, a precursor or a large ligand, or was on Mo or a silicide.", "In all 26 whole reactions that were checked against tabulated enthalpies (of metal halides, carbonyls and RuO₄), all four methods put the way from the gaseous precursor to the film too far uphill, by a mean 1.6 to 1.9 eV a molecule (47% to 57% of the mean size). Their spread doesn't show this error, and how it's shared among the steps is unknown.", "That check is of clean faces. Among spectators only two values were checked, water's binding among O on Ru and CO's barrier to burning among O on Rh (with 0.44 of a layer, against the measured 0.5), and the mean absolute error was 0.18 eV (20% of the mean size) in rev-vdW-DF2, 0.33 (37%) in r²SCAN+rVV10, 0.18 (21%) in optB88-vdW and 0.27 (30%) in RPBE. These are too few for a pass.", "A lower arrangement may exist. A fragment that is no step's reactant has seldom had such a start.", "Of 161 random states and tops on covered faces, a search twice as long from another seed found one lower by over 0.1 eV for 29 (18%), by 1.12 eV at most, and only a higher one for 25. It found one for 1 of the 2 that had none.", "In 14 random cases with no spin in the narrower cells, VASP's r²SCAN+rVV10 gave the saddles' heights over their two ends within 0.008 eV of this program's on average (1.0% of their mean size), and 0.04 eV at worst."], "outcome": "The top is a saddle that was converged on DFT's forces, with a negative curvature along its mode. DFT relaxations from its two sides gave the structures before and after it. Those could stop at 0.05 eV/Å, so either may be a shelf and no true minimum.", "top_above_the_reactants_eV": {"covered": {"rev-vdW-DF2": 0.49, "r²SCAN+rVV10": 0.59, "optB88-vdW": 0.47, "RPBE": 0.5, "range": "0.12 eV, 23% of their mean size (0.12 eV without RPBE)"}, "clean": {"rev-vdW-DF2": 0.03, "r²SCAN+rVV10": 0.03, "optB88-vdW": 0.02, "RPBE": 0.02}}, "top_above_the_free_molecule_eV": {"covered": {"rev-vdW-DF2": -0.34, "r²SCAN+rVV10": -0.33, "optB88-vdW": -0.44, "RPBE": 0.78, "range": "1.22 eV, 258% of their mean size (0.11 eV without RPBE)", "signs": "differ, but only by RPBE's"}, "clean": {"rev-vdW-DF2": -0.95, "r²SCAN+rVV10": -1.17, "optB88-vdW": -0.92, "RPBE": -0.12}}, "top_above_the_products_eV": {"covered": {"rev-vdW-DF2": 1.05, "r²SCAN+rVV10": 1.22, "optB88-vdW": 1.07, "RPBE": 1.05, "range": "0.17 eV, 15% of their mean size (0.17 eV without RPBE)"}, "clean": {"rev-vdW-DF2": -0.09, "r²SCAN+rVV10": -0.23, "optB88-vdW": -0.04, "RPBE": 0.06}}, "reaction_energy_eV": {"covered": {"rev-vdW-DF2": -0.56, "r²SCAN+rVV10": -0.63, "optB88-vdW": -0.6, "RPBE": -0.55, "range": "0.08 eV, 14% of their mean size (0.07 eV without RPBE)", "signs": "agree"}, "clean": {"rev-vdW-DF2": 0.12, "r²SCAN+rVV10": 0.27, "optB88-vdW": 0.07, "RPBE": -0.05}}, "rise_of_the_top_from_the_clean_face_eV": {"rev-vdW-DF2": 0.61, "r²SCAN+rVV10": 0.84, "optB88-vdW": 0.48, "RPBE": 0.91, "range": "0.43 eV, 61% of their mean size (0.36 eV without RPBE)", "signs": "agree"}, "rates": {"about": "By transition-state theory, at kT/h over the highest in free energy of the top and the two sides, with no tunnelling, diffusion or count of equivalent paths. Where two fragments meet, a constant is per site, and is to be multiplied by both coverages. The adsorbate's atoms vibrate harmonically on a rigid slab, with imaginary modes and those under 50 cm⁻¹ raised to that, which understates the entropy of what is loosely bound. They leave out the layer's own vibrations and the entropy of its arrangements.", "°C": [200, 300, 400], "forward": {"rev-vdW-DF2_zero_point_change_to_the_top_eV": -0.01, "rev-vdW-DF2_prefactor_over_the_top_at_300_°C_per_s": "6.1e+12", "log10_rate_constant_per_s": {"rev-vdW-DF2": [7.6, 8.6, 9.2], "r²SCAN+rVV10": [6.6, 7.7, 8.5], "optB88-vdW": [7.9, 8.7, 9.4], "RPBE": [7.6, 8.5, 9.1], "range": [1.3, 1.0, 0.9], "range_without_RPBE": [1.3, 1.0, 0.9]}}, "backward": {"rev-vdW-DF2_zero_point_change_to_the_top_eV": 0.0, "rev-vdW-DF2_prefactor_over_the_top_at_300_°C_per_s": "2.3e+12", "log10_rate_constant_per_s": {"rev-vdW-DF2": [1.2, 3.1, 4.5], "r²SCAN+rVV10": [-0.6, 1.6, 3.2], "optB88-vdW": [0.9, 2.9, 4.3], "RPBE": [1.2, 3.2, 4.5], "range": [1.8, 1.6, 1.3], "range_without_RPBE": [1.8, 1.5, 1.3]}}, "from_the_gas": {"about": "Of an ideal gas that is trapped at every collision, and then either leaves or takes this step, on 15 sites a nm². It assumes a free way to where the path begins, which may be a ready hole in the layer, so the real chance may be orders of magnitude lower.", "collisions_per_site_and_s_at_10_Pa": [9500.0, 8600.0, 8000.0], "log10_chance_per_collision_if_the_way_in_is_free": {"rev-vdW-DF2": [-2.8, -3.2, -3.4], "r²SCAN+rVV10": [-2.9, -3.3, -3.5], "optB88-vdW": [-1.7, -2.3, -2.7], "RPBE": [-14.8, -13.1, -11.9], "range": [13.1, 10.8, 9.2], "range_without_RPBE": [1.2, 1.0, 0.8]}}}, "in_rev-vdW-DF2": {"apart": {"Al(CH3)3*": "C to 1 Al; Al to a spectator's Cl", "Al(CH3)2*": "it lies clear of the slab; Al to a spectator's Cl (×2)", "CH3*": "C to 1 Al"}, "along_the_path": {"before": {"eV_against_the_top_on_the_structures_mesh": -0.49, "parting_Al1–C10_Å": 2.24, "bonded": "C to 1 Al; Al to a spectator's Cl"}, "top": {"eV_against_the_top_on_the_structures_mesh": 0.0, "parting_Al1–C10_Å": 3.64, "bonded": "C to 1 Al; Al to a spectator's Cl"}, "after": {"eV_against_the_top_on_the_structures_mesh": -0.57, "parting_Al1–C10_Å": 4.79, "bonded": "C to 1 Al; Al to a spectator's Cl (×2)"}}, "at_the_top": {"bonds_to_the_slab_Å": {"C10–Al(s)": [2.02]}, "own_bonds_Å": {"Al1–C2": 1.93, "Al1–C6": 1.94}, "bader_charge_e": 0.13, "bader_charges_e": {"Al1": 2.24, "C2": -0.76, "C6": -0.75, "C10": -0.69}, "work_function_eV": {"the_layer_alone": 5.38, "with_it": 4.48}, "wavenumbers_cm-1": "51i 57 62 90 122 128 131 135 165 178 252 275 437 574 589 618 629 662 684 718 733 1129 1190 1191 1384 1385 1395 1398 1398 1400 2913 2941 2942 2995 3008 3010 3014 3026 3042", "to_the_nearest_spectators_Å": ["Al1–Cl(l) 2.22", "H11–Cl(l) 2.82", "H13–Cl(l) 2.87"], "structure_Å": "Al1 0.00 0.00 3.56; C2 -0.53 -1.85 3.38; H3 -1.53 -2.00 3.82; H4 -0.55 -2.20 2.34; H5 0.18 -2.49 3.93; C6 0.22 1.14 5.12; H7 -0.10 0.64 6.04; H8 -0.36 2.07 5.01; H9 1.27 1.44 5.23; C10 -2.98 0.56 1.55; H11 -3.88 0.37 2.16; H12 -2.47 1.45 1.94; H13 -2.31 -0.31 1.65; Al(s) -3.40 0.82 -0.42; Cl(l) 0.55 1.21 1.78; Cl(l) -6.63 0.95 2.19; Cl(l) -3.08 -3.05 1.22"}}, "notes": ["Al(CH3)3* is bound differently on the clean face (Al to 4 Al and 1 Ti; C to 1 Al (×2)), so the two faces' values are of unlike states.", "Al(CH3)2* is bound differently on the clean face (Al to 4 Al and 1 Ti), so the two faces' values are of unlike states.", "The two faces' tops are bound in unlike ways, so their difference includes a change of path.", "Where a top lies below the reactants or the products, the barrier is only the rise to the higher of those.", "In RPBE the reactant lies above the free molecule at this structure, so barriers and rates from that state mean little there."], "doubts": ["The barrier to getting through the layer from the gas has no estimate here, and may be what limits this step.", "Some of these results are doubtful; see the notes after them."], "notes_on_the_results": {"doubts": ["Al(CH3)3*, with the layer, moves an atom of the slab by about 1.9 Å, so it doesn't simply lie on the face as that was cut.", "In rev-vdW-DF2 2 of 7 starts of Al(CH3)3* didn't stay as they were. The lowest of those moved an atom of the surface by 2.2 Å, 0.43 eV below the given state, which may be short-lived.", "In rev-vdW-DF2 2 of 5 starts of Al(CH3)3* on the clean face didn't stay as they were. The lowest of those became Al(CH3)* + 2 CH3*, 0.21 eV below the given state, which may be short-lived.", "Al(CH3)2*, with the layer, moves an atom of the slab by about 1.88 Å, so it doesn't simply lie on the face as that was cut.", "In rev-vdW-DF2 5 of 7 starts of Al(CH3)2* on the clean face didn't stay as they were. The lowest of those became Al(CH3)* + CH3*, 0.29 eV below the given state, which may be short-lived.", "CH3*, with the layer, moves an atom of the slab by about 1.92 Å, so it doesn't simply lie on the face as that was cut.", "The top, with the layer, moves an atom of the slab by about 1.89 Å, so it doesn't simply lie on the face as that was cut.", "The top is taken against the reactant's rearranged layer too.", "The layer itself may not last. In rev-vdW-DF2 a structure of it in which one of the slab's atoms left its site lay 0.17 eV lower, and was set aside."]}, "run_times": ["a search for a fragment's layers with the learned potential PET-MAD (108 atoms): 5,760 s on 16 vCPUs (AMD EPYC).", "anneals by molecular dynamics, and relaxations with a learned potential, and not DFT (96 atoms): 136 s on one shared H100.", "relaxations with a learned potential, and not DFT (96 atoms): 2 s on one shared H100.", "rev-vdW-DF2 relaxation of a slab in our DFT code, 5 runs (96 atoms): 104 to 241 s each on 16 vCPUs (AMD EPYC, Intel Xeon).", "rev-vdW-DF2 single point on a slab in our DFT code, with a search for lower electronic states, 6 runs (96 to 109 atoms): 36 to 505 s each on 16 vCPUs (AMD EPYC, Intel Xeon).", "a search for a fragment's poses with the learned potential PET-MAD (97 atoms): 925 s on 16 vCPUs (Intel Xeon).", "a search for a step's saddles with the learned potential PET-MAD, 2 runs (97 to 109 atoms): 1,111 to 2,514 s each on 16 vCPUs (Intel Xeon).", "a search for a fragment's poses among spectators with the learned potential PET-MAD (109 atoms): 1,651 s on 16 vCPUs (Intel Xeon).", "rev-vdW-DF2 search for a saddle and its ends in our DFT code, with the learned potential PET-MAD choosing the steps (109 atoms): 475 s on 16 vCPUs (AMD EPYC).", "r²SCAN+rVV10 single point on a slab in our DFT code, with a search for lower electronic states, 3 runs (96 to 109 atoms): 138 to 523 s each on 16 vCPUs (AMD EPYC).", "optB88-vdW single point on a slab in our DFT code, with a search for lower electronic states, 3 runs (96 to 109 atoms): 52 to 152 s each on 16 vCPUs (AMD EPYC, Intel Xeon).", "RPBE single point on a slab in our DFT code, with a search for lower electronic states, 3 runs (96 to 109 atoms): 54 to 109 s each on 16 vCPUs (AMD EPYC, Intel Xeon).", "rev-vdW-DF2 force constants of an adsorbate by finite differences in our DFT code, 3 runs (109 atoms): 383 to 934 s each on 16 vCPUs (AMD EPYC, Intel Xeon)."]}